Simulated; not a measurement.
{"formula": "Fe3Ge", "space_group": "P6_3/mmc", "property": "vacancy", "of": {"defect": "Ge vacancy", "charge": 0}, "method": {"name": "r²SCAN supercell, relaxed in a fixed cell", "program": "dft", "known_error": "In 25 pure metals the vacancy's energy was 0.3 eV from the measured one on average and up to 1.1 eV off; no alloy or metallic compound was checked, and of magnetic compounds only two oxides, whose O vacancies were 0.3 and 0.9 eV too high."}, "notes": ["It is in a ferromagnetic supercell of 64 atoms that repeats every 9.9 Å.", "The remaining notes are on the crystal's structure and ground state.", "A real form can lie above another if it is made at high pressure or temperature. DFT can also misrank two forms, as r²SCAN puts rutile above anatase, and hcp Co above bcc.", "r²SCAN puts the magnetic metals Cr, Fe and Co too low in energy beside many of their compounds, so one that has been made can seem unstable, most of all where that element is among its competing phases.", "r²SCAN can give a metal moments that are too large, or that the real one lacks, and can choose the wrong order."], "caution": "Some of these results are doubtful; see the notes after them.", "structure": {"cell": {"a": 5.175, "c": 4.231}, "sites": [["Fe", "6h", 0.8392, 0.6784, 0.25], ["Ge", "2c", "1/3", "2/3", 0.25]], "relaxed_in": "r²SCAN", "starting_structure": "a measured one from the Crystallography Open Database"}, "values": {"formation_energy_with_its_atom_put_in_its_element_eV": 2.06, "the_same_with_no_atom_moved_eV": 2.2, "element_as": "Ge (space group Fd-3m)", "change_of_net_moment_muB": 0.7}, "ground_state": {"method": "r²SCAN", "program": "dft", "energy_above_hull_meV_per_atom": 37, "magnetic_order": "ferromagnetic"}, "notes_on_the_results": {"notes": ["Relaxing moves the nearest atoms: 12 Fe by 0.04 Å inwards on average.", "A learned potential (PET-OMat) gave DFT its first guess, and found no other low minimum by pushing the atoms around this vacancy.", "The crystal lies above a mixture that has elemental Ge, so Ge's chemical potential in it may be above the element's, which would raise the energy by as much.", "The remaining notes are on the crystal's structure and ground state.", "The crystal lies 37 meV per atom above another structure of this formula, one from the Materials Project in space group Pm-3m."]}, "run_times": {"this_property": ["The learned potential PET-OMat, relaxations of a supercell with a vacancy (63 atoms, 1 defect position): 24 s on 16 vCPUs (Intel Xeon).", "r²SCAN relaxation in a fixed cell, 2 runs (3×3×3 k-mesh, spin-polarised, 4 steps): 2.3 min (64 atoms) and 2.5 min (63 atoms) on 16 vCPUs (AMD EPYC).", "r²SCAN single point, 2 runs (8 atoms, spin-polarised): 15 s (216 k-points) and 68 s (1,728 k-points) on 4 vCPUs (Intel Xeon).", "r²SCAN single point (63 atoms, 3×3×3 k-mesh, spin-polarised): 5 s on one H100 GPU.", "r²SCAN single point (63 atoms, 6×6×6 k-mesh, spin-polarised): 15 min on 16 vCPUs (AMD EPYC).", "Together these used 5.6 vCPU-hours and 5 s of an H100.", "Its runs, timed or not, include those on the perfect crystal, but not any shared ones behind its element's energy."]}}